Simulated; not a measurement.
{"material": "amorphous Si₃₂Se₆₈", "family": "selector and phase-change alloys", "design": {"base": "Se", "second": "Si", "second_percent": 32, "third": null, "third_percent": 0, "fourth": null, "fourth_percent": 0}, "nominal_atomic_percent": {"Se": 68.0, "Si": 32.0}, "method": "A learned potential (a NEP) cooled 6 melts of about 100 atoms (starting temperature 1200 K) at 0.7 K/ps, under 0.3 GPa, and another, PET-MAD, annealed them. r²SCAN+rVV10 then relaxed each glass's atoms and volume at 0 K. The melts were cooled under a load, which was chosen to bring six trial glasses near their measured densities. So fast a quench leaves more disorder than a real glass has, and the composition may really crystallise or unmix. VASP then calculated the cells in r²SCAN+rVV10 at one k-point, without spin. A cell counts as relaxed if no force is over 0.15 eV/Å. A learned potential proposes how the ions follow a strain or a field, and directions in which it slides are pinned. That can leave one cell's modulus a fifth too high. The moduli are Voigt's averages, an upper bound. Neighbours are counted within 0.4 Å of the sum of their covalent radii but not across four-membered rings, and their means are over the atoms. The mean bond length averages each kind of bond's median. The formation energy is from the elements' crystals and molecules, whose runs had their own cutoff and k-meshes, with no correction. The electrons' responses are plain r²SCAN's. The spectrum is of independent electrons on a finer mesh, with the empty bands raised by HSE06's shift. Tauc's line is fitted where α is 100,000 to 400,000 per cm. The index is at 1550 nm, from that spectrum alone. The index leaves out the defects' absorption, below the Tauc gap or under 0.25 eV in r²SCAN. A nearly gapless cell's index can be a fifth from the others'.", "check_against_measurements": {"summary": "Against measurements on chalcogenide films and glasses, this method's mean error, and its root-mean-square error in a change, were: density 3% low and 4% (32 cases, and 1 with no value); Young's modulus 14% low and 20% (32 cases); index 7% high and 11% (18 cases); dielectric constant κ 4% high and 24% (8 cases, and 2 with no value); Tauc gap 22% low and 29% (27 cases). Over amorphous materials of all sorts, they were 1% high and 2% for 50 bond lengths, and 1% high and 13% for 53 coordination numbers. Between like materials the Tauc gap did no better than predicting no change. There were too few cases to judge dielectric constant κ. No formation energy or thermal conductivity was compared.", "properties": {"density": {"bar": "met", "least_change_taken_as_resolved": "10%"}, "Young's modulus": {"bar": "missed, with an error in a change of 20%, against a bar of 13% and 44% for predicting no change", "least_change_taken_as_resolved": "22%"}, "refractive index": {"bar": "missed, with an error in a change of 11%, against a bar of 3.5% and 22% for predicting no change", "least_change_taken_as_resolved": "13%"}, "mean bond length": {"bar": "missed, with an error in a change of 2.7% among films, against a bar of 2% and 22% for predicting no change", "least_change_taken_as_resolved": "4%"}, "mean coordination number": {"bar": "missed, with an error in a change of 13% (15% among films), against a bar of 10% and 69% for predicting no change", "least_change_taken_as_resolved": "17%"}}, "failed": {"Tauc gap, between like materials": "an error in a change of 29%, against a bar of 9% and 24% for predicting no change"}}, "remarks": ["Tauc's line is fitted to the cells' mean r²SCAN spectrum of independent electrons, raised by that much, where α is 100,000 to 400,000 cm⁻¹."], "density_g_per_cm3": {"mean": 3.269, "standard_error": 0.037, "cells": 6}, "youngs_modulus_gpa": {"mean": 12.469, "standard_error": 1.402, "cells": 5}, "refractive_index": {"mean": 2.076, "standard_error": 0.021, "cells": 4}, "static_dielectric_constant": {"mean": 5.676, "standard_error": 0.278, "cells": 4}, "tauc_gap_ev": {"mean": 2.662, "standard_error": 0.072, "cells": 4}, "mean_coordination": {"mean": 2.64, "standard_error": 0.0, "cells": 6}, "mean_bond_length_angstrom": {"mean": 2.293, "standard_error": 0.001, "cells": 6}, "formation_energy_ev_per_atom": {"mean": -0.377, "standard_error": 0.007, "cells": 6}, "reuss_lower_bound_on_youngs_modulus_gpa": 9.605, "neighbours": {"Se": {"Se": {"number": 0.172, "median_distance_angstrom": 2.375}, "Si": {"number": 1.828, "median_distance_angstrom": 2.288}}, "Si": {"Se": {"number": 3.885, "median_distance_angstrom": 2.288}, "Si": {"number": 0.115, "median_distance_angstrom": 2.352}}}, "spectrum": {"note": "Near and below the gap it includes the defect states that so fast a quench leaves.", "photon_energy_ev": [1.7, 2.2, 2.7, 3.2, 3.7, 4.2, 4.7, 5.2, 5.7], "epsilon_2": [0.001, 0.224, 0.142, 0.624, 1.492, 2.668, 3.72, 4.574, 5.585]}, "notes_on_the_results": {"remarks": ["Cell 5 gave no elastic constants. They came out unstable, which this method's noise can cause.", "HSE06's highest filled and lowest empty levels at Γ, which may be a defect's, lie 2.69, 1.74, 2.43, 2.54 eV apart in the cells. It puts the six levels on each side of the gap 0.67 eV further apart, on average, than r²SCAN does.", "The cells' own indices are 2.028, 2.099, 2.121, 2.054, and those cells' mean density is 3.274 g/cm³."]}, "run_times": ["melt and quench on a learned NEP in LAMMPS, and an anneal on PET-MAD-S 1.6, 6 runs (100 atoms): 997 to 1,297 s each on 4 vCPUs (AMD EPYC).", "r²SCAN+rVV10 relaxation in VASP, 6 runs (100 atoms): 373 to 9,435 s each on 16 vCPUs (AMD EPYC, Intel Xeon).", "r²SCAN response to a field in VASP, 4 runs (100 atoms): 891 to 1,786 s each on 16 vCPUs (AMD EPYC, Intel Xeon).", "r²SCAN+rVV10 force constants in VASP, 4 runs (100 atoms): 722 to 1,185 s each on 16 vCPUs (AMD EPYC).", "r²SCAN+rVV10 elastic constants in VASP, 5 runs (100 atoms): 639 to 1,347 s each on 16 vCPUs (AMD EPYC, Intel Xeon).", "HSE06 levels in VASP, 4 runs (100 atoms): 128 to 251 s each on 16 vCPUs (AMD EPYC, Intel Xeon).", "r²SCAN optical spectrum in VASP, 4 runs (100 atoms): 441 to 1,116 s each on 16 vCPUs (AMD EPYC, Intel Xeon).", "r²SCAN+rVV10 elastic constants in VASP, with no result: 4,068 s on 16 vCPUs (AMD EPYC)."]}